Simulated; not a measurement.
{"formula": "TiFe", "space_group": "Pm-3m", "property": "relaxed structure and ground state", "method": {"name": "vdW-DF3-opt2", "program": "VASP 6.6.1", "in_general": "The crystal is relaxed with density functional theory in VASP, a plane-wave PAW code, using vdW-DF3-opt2, a nonlocal van der Waals functional, with spin. DFT starts from a learned potential's guess (PET-MAD or PET-OMat) where that lies near the starting structure, and from the starting structure too where the guess goes far. A few collinear magnetic orders are tried wherever a moment survives, and the relaxation keeps the starting symmetry unless such an order lowers it. All this is at 0 K, for perfectly ordered crystals, without zero-point energy, spin–orbit coupling or a Hubbard U. VASP gives the energies, forces and stresses, and our own optimiser moves the atoms and the cell, with the stress corrected for the finite cutoff."}, "values": {"volume_Å3_per_atom": 12.56, "density_g_per_cm3": 6.85, "formation_energy_eV_per_atom": -0.475, "band_gap_eV": 0.0, "magnetic_order": "none"}, "structure": {"cell": {"a": 2.929}, "sites": [["Ti", "1a", 0, 0, 0], ["Fe", "1b", 0.5, 0.5, 0.5]], "relaxed_in": "vdW-DF3-opt2", "starting_structure": "a measured one from the Crystallography Open Database", "before_relaxation": {"space_group": "Pm-3m", "cell": {"a": 2.976}, "sites": [["Ti", "1a", 0, 0, 0], ["Fe", "1b", 0.5, 0.5, 0.5]]}}, "measured": ["Measured at an unlisted temperature: a = 2.976 Å (Ray et al., Metallurgical Transactions 3, 627, 1972; COD 1522778). The relaxed volume is 4.7% smaller."], "notes_on_the_results": {"notes": ["Relaxed TiFe: space group Pm-3m, 2 atoms in the primitive cell, 12.56 Å³ per atom, 6.85 g/cm³", "Neighbours: Ti has 8 Fe at 2.54 Å and 6 Ti at 2.93 Å. Fe has 8 Ti at 2.54 Å and 6 Fe at 2.93 Å.", "Formation energy: −0.475 eV per atom, from ω-Ti (space group P6/mmm; vdW-DF3-opt2 puts this form 12 meV per atom lower than hcp Ti) and ferromagnetic bcc Fe (space group Im-3m).", "Magnetism: no moments. No lower state came from starting with parallel or opposed spins.", "Band gap (vdW-DF3-opt2): none, so it is a metal. Its electrons could fill whole bands, but these overlap the next by at least 1.02 eV. The density of states at the Fermi level, averaged over about 0.1 eV, is 0.25 per eV per atom."]}, "run_times": {"this_calculation": ["VASP, vdW-DF3-opt2 single point, 15 runs (light settings): from 11 s (2 atoms, 2,048 k-points) to 2.5 min (8 atoms, 512 k-points, spin-polarised) on 16 vCPUs, summing to 13 min.", "The learned potential PET-OMat, finite-difference Hessian to precondition DFT's relaxation, 2 runs (2 atoms): 8 to 11 s each on 4 vCPUs (AMD EPYC).", "VASP, vdW-DF3-opt2 relaxation, 2 runs (2 atoms, 3 steps): 54 s (2,048 k-points) and 63 s (4,394 k-points) on 16 vCPUs (AMD EPYC).", "VASP, vdW-DF3-opt2 single point with band energies (2 atoms, 13×13×13 k-mesh, bands at 176 k-points): 32 s on 16 vCPUs (AMD EPYC).", "Together these used 4.0 vCPU-hours."]}}